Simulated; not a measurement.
{"formula": "C15H13N3", "space_group": "P2_1", "property": "refractive index and optical absorption", "method": {"name": "r²SCAN+rVV10 by independent particles, moved to HSE06's gap, without excitons, local fields, phonons or spin–orbit coupling", "program": "dft", "known_error": "In our tests on three crystals of molecules or rare-gas atoms the refractive index was 6 to 9% too high, partly because their relaxed cells are denser than the measured ones."}, "notes": ["Local fields, which are strong in a molecule or a molecular ion, would lower the index most along its bonds, and can halve the birefringence.", "The onsets rest on HSE06's gap, which is too narrow in such crystals, and leave out excitons, which lower a real edge and so take back much of that error, or reverse it. In our two tests, that gap lay 0.3 and 0.4 eV above the measured edge of absorption.", "Coordinates of k are in the reciprocal axes of the conventional cell.", "The remaining notes are on the crystal's structure and ground state.", "In a crystal of molecules, the gap in r²SCAN+rVV10 was typically 35 to 45% narrower than by G₀W₀ in our tests."], "structure": {"cell": {"a": 7.809, "b": 5.607, "c": 13.466, "beta": 99.9}, "sites": [["C", "2a", 0.0251, 0, 0.323], ["C", "2a", 0.052, 0.9266, 0.589], ["C", "2a", 0.1141, 0.3869, 0.3905], ["C", "2a", 0.1528, 0.1733, 0.3466], ["C", "2a", 0.1408, 0.5393, 0.6562], ["C", "2a", 0.1537, 0.9604, 0.9808], ["C", "2a", 0.1668, 0.8062, 0.9014], ["C", "2a", 0.1802, 0.7526, 0.6121], ["C", "2a", 0.2332, 0.9041, 0.0784], ["C", "2a", 0.2605, 0.5948, 0.9205], ["C", "2a", 0.3285, 0.6927, 0.0978], ["C", "2a", 0.3416, 0.5389, 0.0176], ["C", "2a", 0.3602, 0.797, 0.5901], ["C", "2a", 0.4124, 0.631, 0.1998], ["C", "2a", 0.4879, 0.4184, 0.2366], ["H", "2a", 0.0558, 0.8341, 0.2885], ["H", "2a", 0.0819, 0.0919, 0.5538], ["H", "2a", 0.0795, 0.1241, 0.9671], ["H", "2a", 0.1036, 0.8491, 0.8253], ["H", "2a", 0.2139, 0.522, 0.4094], ["H", "2a", 0.2198, 1.0228, 0.1402], ["H", "2a", 0.2404, 0.4035, 0.6728], ["H", "2a", 0.2813, 0.138, 0.3303], ["H", "2a", 0.2705, 0.4722, 0.8595], ["H", "2a", 0.3569, 0.8834, 0.5172], ["H", "2a", 0.4162, 0.3753, 0.0309], ["H", "2a", 0.4325, 0.6302, 0.5911], ["H", "2a", 0.4957, 0.7478, 0.7973], ["N", "2a", 0.4272, 0.7868, 0.2785], ["N", "2a", 0.4574, 0.9583, 0.6645], ["N", "2a", 0.4941, 0.1821, 0.6395]], "relaxed_in": "r²SCAN+rVV10", "starting_structure": "a measured one from the Crystallography Open Database"}, "values": {"refractive_index_at_long_wavelengths": 1.8, "electronic_permittivity": 3.25, "refractive_index_at_589_nm": 1.85, "refractive_index_at_589_nm_by_polarisation": {"at 19° from a": 1.75, "along b": 1.89, "at 29° from c": 1.92}, "birefringence_at_long_wavelengths": 0.151, "birefringence_at_589_nm": 0.179, "abbe_number": 21, "onset_of_direct_absorption_at_1_per_μm_eV": 4.62, "onset_above_band_gap_eV": 0.09, "onset_of_direct_absorption_at_10_per_μm_eV": 4.66, "direct_absorption_at_589_nm_per_μm": 0, "efficiency_of_an_ideal_solar_cell_0.5_μm_thick_by_direct_absorption_percent": 0.0}, "ground_state": {"method": "r²SCAN+rVV10", "program": "dft", "energy_above_hull_meV_per_atom": 213, "magnetic_order": "none"}, "notes_on_the_results": {"notes": ["Every transition is moved up by 0.76 eV, which makes the least direct gap 4.62 eV, as in HSE06. The band gap in HSE06 is 4.52 eV, and without phonons nothing is absorbed between the two.", "The transition across r²SCAN+rVV10's least direct gap, at a point near k = (0.17, 0, −0.13), is weak: its Kane energy 2|p|²/m is 0.54 eV, as a mean over polarisations. The first transition at that point whose mean Kane energy is 1 eV or more lies 0.46 eV higher. But absorption is strong just above that gap, so the transition across the least direct gap doesn't describe the edge.", "Some polarisation reaches 1 per μm at 4.62 eV, and at 4.74 eV all of them do, a spread of 0.13 eV. The first polarisation lies at 33° from c and the last at 14° from a, 81° apart.", "Up to 12 eV, the mean ε₂, smoothed by 0.1 eV, has peaks of 3.6 at 4.8 eV, 5.9 at 5.8 eV and 0.84 at 8.0 eV.", "The remaining notes are on the crystal's structure and ground state.", "Its volume ends 7% smaller than in the measured structure from which it began. The calculation leaves out thermal and zero-point expansion."]}, "run_times": {"this_property": ["HSE06 single point with band energies (62 atoms, 12 k-points, bands at 9 k-points): 95 s on 16 vCPUs (Intel Xeon).", "r²SCAN+rVV10 single point with independent-particle optics (62 atoms, 36 k-points, 18-point k-mesh for the optics, 233 bands, k·p interpolation between the k-points): 47 s on 16 vCPUs (Intel Xeon).", "r²SCAN+rVV10 single point with independent-particle optics (62 atoms, 36 k-points, 1 k-point for the optics, 92 empty bands): 50 s on 16 vCPUs (Intel Xeon).", "Together these used 51 vCPU-minutes."]}}